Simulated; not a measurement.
{"film": "amorphous In–Ga oxide (In:Ga = 1:1)", "defect": "one added F", "series": "Added F atoms in amorphous In–Ga oxide (In:Ga = 1:1), from site to site", "method": "Plane-wave PAW DFT in our DFT code, at the one k-point (¼, ¼, ¼) and at the film's own fixed lattice. r²SCAN found the structures, with the middle of a smooth cutoff at 330 eV in the searches and then at 540 eV. HSE06, DD-PBE0 and HISS are single points at those structures, at 510 eV. DD-PBE0 has 1/ε∞ = 0.275 of exact exchange, by the film's calculated ε∞, and HISS is a double range-separated hybrid. An even number of electrons was relaxed without spin, and then tested for a lower magnetic state in r²SCAN, but not in the hybrids. \"HSE06, relaxed\" is no single point, but has each structure converged again in HSE06. At each charge DFT relaxed starting structures about the site. Where a first round of those gave a form of the wanted sort, with an even number of electrons, a learned potential proposed more. The lowest form of that sort was taken, which needn't be the lowest in the cell. Where hops were searched, it then settled, step by step, into any lower minimum that it reaches with its charge kept, either over less than 0.2 eV or, if that minimum is no hop away, by a way no higher than its lowest hop. The film wasn't annealed about it. Only the ion F⁻ was searched, between the film's atoms or in the place of an O that it pushes out. The first starts lay within about 3.5 Å of the chosen O, and were followed wherever they relaxed to. A formation energy has the Fermi level at the same method's conduction edge, counts F from ½F₂ at rest, and has Kumagai and Oba's correction for a charge's images. The edges are from a 2×2×2 mesh through Γ. Electrons that spread over more than a quarter of the atoms are the band's, and give no value. Atoms' charges and spins, lengths and harmonic wavenumbers are r²SCAN's, the last with all but the defect's own atoms held. A free energy adds the ideal gases, those atoms' modes and an O₂'s spin states, less the chosen O's three modes for each O of the film that those atoms include or replace, and no other change in the film's vibrations or edges. To see whether the glass itself had relaxed, each of r²SCAN's forms was undone and relaxed, which can miss a gain. A form one hop away wasn't, and may include one. It's the end of a hop that was recorded, and others may end lower. In, Ga and Zn count as bonded to O, F or N within 2.65, 2.35 and 2.5 Å, and to Cl within 0.35 more. Two anions are bonded within 2.1 Å, or 2.3 with Cl. A metal's count of O leaves out an added O₂. Its bond to O is broken or made if it passes that length by 0.15 Å on both sides. Coordinates are in Å from the middle of the defect's anions, or from the O that has most of a lone hole, as are a form's distances to the chosen site and to other forms. The film's change leaves out any atom that is added or taken out, with its bonds.", "film's_making": "The film is modelled by 8 cubic, periodic and stoichiometric cells of 180 atoms, with no surface and no hydrogen of their own. A learned potential cooled each from a melt, at 10 K/ps from 1,900 to 700 K, at no pressure. r²SCAN relaxed the cells to zero pressure, though a cube keeps a shear stress of about 1 GPa, and aged them: it put a vacancy (neutral, and +2) or a proton at each O, or a hydride beside each metal atom, relaxed, undid that and relaxed again, and kept any form that was over 0.04 eV lower with no O–O or metal–metal bond. A wider search can still find lower ones. A sputtered or ALD film isn't made so, and its structure may differ.", "known_errors": "At 30 sites of ten such defects in three compositions, r²SCAN's search was repeated with up to twice the starts and other random shakes. Of their 55 forms, 51 kept their energy within 0.05 eV. The other four differed by 0.3 to 0.5 eV (20 to 35% of r²SCAN's mean gap), two each way, so a search can miss a lower form. In cells four times as large, relaxed again in r²SCAN at the lower cutoff and with no new search, 55 formation energies moved by 0.13 eV, and 39 levels by 0.12 (root mean squares; both about 9% of that gap). Those of charged added O, of two holes and of two trapped electrons moved by up to 0.5. At the same structures, 16 r²SCAN levels differed in VASP by 0.04 eV, and 47 formation energies by 0.08 (root mean squares; 3 and 6% of that gap).", "lab_check": "No energy or level of this defect in an amorphous film was compared with a measurement, so those and their trends with composition are unchecked. In crystals, the enthalpies of making ZnF₂ and GaF₃ from their metals' oxides and F₂, with O₂ given off, were compared with measured ones, at 298 K and with r²SCAN's harmonic modes. HSE06's were 2.5% off (0.05 eV for each F; a root mean square), within our bar of 0.2 eV, r²SCAN's and DD-PBE0's 3%, and HISS's 6%. HSE06's gap of amorphous InGaZnO₄ is 21% under measured ones, and DD-PBE0's and HISS's are 8 to 9% over.", "cell": {"atoms": "In36 Ga36 O108", "side_Å": 13.26, "film's_density_g/cm³": 6.02}, "site": "cell 7, site 116, an O that was chosen at random, apart from its cell's others", "cell's_gap_eV": {"r²SCAN": 1.74, "HSE06": 2.77, "DD-PBE0": 3.71, "HISS": 3.72, "HSE06, relaxed": 2.83}, "calculated_static_permittivity_in_the_correction": 12.9, "charges": [{"charge": "−1", "starting_structures": "45", "it_is": "a fluoride ion", "its_anions": [{"atom": "F", "its_metals_(and_how_many_O_each_has)": "In at 2.18 Å (4 O), In at 2.23 Å (5 O), In at 2.28 Å (5 O)", "Bader_charge_e": -0.79}], "from_the_chosen_site_Å": 2.12, "film's_change": {"furthest_move": "O by 0.80 Å", "move_over_0.5_Å": "3 O", "bonds_broken": "1 In–O", "bonds_made": "2 In–O and 1 Ga–O"}, "atoms_within_3.5_Å_xyz": "F 0.00 0.00 0.00; In -1.17 0.03 -1.84; In 1.20 -1.83 -0.46; In -1.46 -0.66 1.62; O -2.31 0.89 0.49; O -0.67 -2.04 -1.40; O 1.37 2.17 -0.02; O -0.04 -2.21 1.53; O 2.14 -0.34 -1.62; Ga 1.30 1.60 1.77; O -0.48 1.38 2.36; O 1.90 -0.04 2.43; O -0.83 2.17 -2.12; Ga 0.12 3.18 -0.91; Ga 2.83 1.34 -1.08; Ga -1.85 2.38 1.47", "its_own_atoms'_wavenumbers_cm⁻¹": [367, 323, 299], "formation_energy_eV": {"r²SCAN": -2.94, "HSE06": -2.78, "DD-PBE0": -3.2, "HISS": -3.25, "HSE06, relaxed": -2.86}, "of_which_the_images'_correction_in_r²SCAN_eV": 0.09, "to_add_for_a_free_energy_eV": {"against": "1 bar of F₂", "100 °C": 0.34}}], "notes": ["At charge −1, this is the form into which it settled while its hops were searched, 0.05 eV under the first search's lowest in r²SCAN."], "note_on_the_runs": "A run of rough relaxations has up to four, with the time of all and the steps of the longest.", "run_times": ["rough r²SCAN relaxations of a search, in our DFT code, 14 runs (180 to 181 atoms): 84 to 2,748 s each on 4 vCPUs (AMD EPYC, Intel Xeon).", "relaxations with a learned potential, and not DFT (181 atoms): 6 s on one shared H100.", "r²SCAN relaxation and single point, in our DFT code, 3 runs (180 to 181 atoms): 319 to 588 s each on 8 vCPUs (Intel Xeon).", "single points in HSE06, DD-PBE0, HISS, with the search for lower states, in our DFT code, 2 runs (181 atoms): 44 to 50 s each on one H100.", "HSE06 relaxation and single point, in our DFT code, 2 runs (181 atoms): 22 to 26 s each on one H100.", "r²SCAN force constants by finite differences, in our DFT code, 3 runs (180 to 181 atoms): 275 to 641 s each on 8 vCPUs (AMD EPYC, Intel Xeon).", "the molecule F₂ in each method, with its modes, in our DFT code (2 atoms): 213 s on 8 vCPUs (Intel Xeon).", "rough r²SCAN relaxations of a search, in our DFT code (180 atoms): 55 s on 8 vCPUs (AMD EPYC).", "r²SCAN relaxation and single point, in our DFT code (180 atoms): 15 s on one H200.", "single points in HSE06, DD-PBE0, HISS, with the search for lower states, in our DFT code (180 atoms): 53 s on one H200.", "HSE06 relaxation and single point, in our DFT code (180 atoms): 26 s on one H200.", "single points in r²SCAN, HSE06, DD-PBE0, HISS, with the search for lower states, in our DFT code (180 atoms): 165 s on one H100.", "single points in HSE06, with the search for lower states, in our DFT code (180 atoms): 39 s on one H200."]}